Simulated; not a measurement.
{"series": "Bi on Ga in β-Ga₂O₃", "what_changes": "the dopant's concentration, and with it the shape of its ordered array", "about": "These values are gathered from the members' own records, and the series may have further members that aren't given here. A pair of members is compared in the methods that have both. The methods disagree on it if two put it in opposite orders, each by more than any stated margin, and it's otherwise too close to tell if one is within that margin. Signs are counted likewise. A percentage is null where the mean size is within the margin. Agreement between methods doesn't show that they're right.", "quantities": [{"quantity": "free electrons for each dopant, with holes negative", "methods_and_checks": ["Plane-wave PAW calculations in VASP 6.6.1 (our patched build) of ordered supercells with the undoped lattice, on r²SCAN's structures (with rVV10 in a layered host), with no spin–orbit coupling. Our own script unfolds their bands onto the host's."], "members": [{"member": "1.67% of the Ga sites (6.3×10²⁰ cm⁻³)", "note": "It takes the site Ga 4i, beside 6 O. In r²SCAN, TASK and LAK other states lie between the host's edges, so the cell's own gap is narrower.", "r²SCAN": 0.0, "TASK": 0.0, "LAK": 0.0}, {"member": "4.17% of the Ga sites (1.6×10²¹ cm⁻³)", "note": "It takes the site Ga 4i, beside 6 O. In HSE06, r²SCAN, TASK and LAK a band edge isn't well defined.", "HSE06": 0.0, "r²SCAN": 0.0, "TASK": 0.0, "LAK": 0.0}, {"member": "8.33% of the Ga sites (3.2×10²¹ cm⁻³)", "note": "It takes the site Ga 4i, beside 6 O. In HSE06, r²SCAN, TASK and LAK a band edge isn't well defined.", "HSE06": 0.0, "r²SCAN": 0.0, "TASK": 0.0, "LAK": 0.0}], "agreement": {"margin": 0.15, "all methods": {"on_each_member's_sign": {"agree": 0, "disagree": 0, "too_close_to_tell": 3}, "on_each_pair's_order": {"agree": 0, "disagree": 0, "too_close_to_tell": 3}}, "TASK against r²SCAN": {"on_each_member's_sign": {"agree": 0, "disagree": 0, "too_close_to_tell": 3}, "on_each_pair's_order": {"agree": 0, "disagree": 0, "too_close_to_tell": 3}, "mean_difference": 0.0, "mean_absolute_difference_as_percent_of_the_mean_size": null, "mean_absolute_difference_in_changes_between_members_as_percent_of_their_mean_size": null}, "LAK against r²SCAN": {"on_each_member's_sign": {"agree": 0, "disagree": 0, "too_close_to_tell": 3}, "on_each_pair's_order": {"agree": 0, "disagree": 0, "too_close_to_tell": 3}, "mean_difference": 0.0, "mean_absolute_difference_as_percent_of_the_mean_size": null, "mean_absolute_difference_in_changes_between_members_as_percent_of_their_mean_size": null}, "HSE06 against r²SCAN": {"on_each_member's_sign": {"agree": 0, "disagree": 0, "too_close_to_tell": 2}, "on_each_pair's_order": {"agree": 0, "disagree": 0, "too_close_to_tell": 1}, "mean_difference": 0.0, "mean_absolute_difference_as_percent_of_the_mean_size": null, "mean_absolute_difference_in_changes_between_members_as_percent_of_their_mean_size": null}}}, {"quantity": "the gap between the cell's own filled and empty bands, at the undoped lattice, in eV", "methods_and_checks": ["Plane-wave PAW calculations in VASP 6.6.1 (our patched build) of ordered supercells with the undoped lattice, on r²SCAN's structures (with rVV10 in a layered host), with no spin–orbit coupling. Our own script unfolds their bands onto the host's. It's over the k-points that were run, and counts the dopant's own bands. It's negative where they overlap, and isn't given where the carriers are clearly free or a band is partly filled. "], "members": [{"member": "1.67% of the Ga sites (6.3×10²⁰ cm⁻³)", "note": "It takes the site Ga 4i, beside 6 O. In r²SCAN, TASK and LAK other states lie between the host's edges, so the cell's own gap is narrower.", "r²SCAN": 1.89, "TASK": 2.839, "LAK": 2.138}, {"member": "4.17% of the Ga sites (1.6×10²¹ cm⁻³)", "note": "It takes the site Ga 4i, beside 6 O. In HSE06, r²SCAN, TASK and LAK a band edge isn't well defined.", "HSE06": 2.817, "r²SCAN": 1.968, "TASK": 2.874, "LAK": 2.211}, {"member": "8.33% of the Ga sites (3.2×10²¹ cm⁻³)", "note": "It takes the site Ga 4i, beside 6 O. In HSE06, r²SCAN, TASK and LAK a band edge isn't well defined.", "HSE06": 3.166, "r²SCAN": 2.274, "TASK": 3.158, "LAK": 2.523}], "agreement": {"margin": 0.01, "all methods": {"on_each_member's_sign": {"agree": 3, "disagree": 0}, "on_each_pair's_order": {"agree": 3, "disagree": 0}}, "TASK against r²SCAN": {"on_each_member's_sign": {"agree": 3, "disagree": 0}, "on_each_pair's_order": {"agree": 3, "disagree": 0}, "mean_difference": 0.913, "mean_absolute_difference_as_percent_of_the_mean_size": 44.7, "mean_absolute_difference_in_changes_between_members_as_percent_of_their_mean_size": 16.9}, "LAK against r²SCAN": {"on_each_member's_sign": {"agree": 3, "disagree": 0}, "on_each_pair's_order": {"agree": 3, "disagree": 0}, "mean_difference": 0.247, "mean_absolute_difference_as_percent_of_the_mean_size": 12.1, "mean_absolute_difference_in_changes_between_members_as_percent_of_their_mean_size": 1.6}, "HSE06 against r²SCAN": {"on_each_member's_sign": {"agree": 2, "disagree": 0}, "on_each_pair's_order": {"agree": 1, "disagree": 0}, "mean_difference": 0.871, "mean_absolute_difference_as_percent_of_the_mean_size": 41.0, "mean_absolute_difference_in_changes_between_members_as_percent_of_their_mean_size": 14.1}}}, {"quantity": "the lattice's mean linear strain over the dopants' density, in Å³", "methods_and_checks": ["r²SCAN in VASP 6.6.1 (our patched build): the stress of an ordered supercell, relaxed at the undoped lattice, over the host's stiffness. Against measured lattices, for 17 dopants in Si, Ge, diamond, GaAs, GaSb and two oxides, the median error in the strain over the dopants' density was 0.25 Å³, or 9%, with every sign right, which passed our check. In those oxides, Nb's in SrTiO₃ was 1% too large, and Sn's in In₂O₃ 37% too small. It has no layered host."], "members": [{"member": "1.67% of the Ga sites (6.3×10²⁰ cm⁻³)", "note": "It takes the site Ga 4i, beside 6 O. In r²SCAN, TASK and LAK other states lie between the host's edges, so the cell's own gap is narrower.", "r²SCAN": 5.68}, {"member": "4.17% of the Ga sites (1.6×10²¹ cm⁻³)", "note": "It takes the site Ga 4i, beside 6 O. In HSE06, r²SCAN, TASK and LAK a band edge isn't well defined.", "r²SCAN": 5.56}, {"member": "8.33% of the Ga sites (3.2×10²¹ cm⁻³)", "note": "It takes the site Ga 4i, beside 6 O. In HSE06, r²SCAN, TASK and LAK a band edge isn't well defined.", "r²SCAN": 5.18}]}]}